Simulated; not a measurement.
{"property": "energy of a planar fault", "host": "BAs", "host_structure": "zinc-blende", "fault": "intrinsic stacking fault on (1 1 1)", "condition": "10×10²⁰ free electrons per cm³", "series": ["The intrinsic stacking fault on (1 1 1) in zinc-blende BAs, by free carriers"], "definition": "The energy is the excess over the perfect crystal, for each unit of the fault's area. The carriers have a uniform background of opposite charge in place of dopants, in the neutral crystal's lattice. The smearing weakens their binding, and a deep level can draw only on the carriers of this short cell.", "method": "r²SCAN, with plane waves and PAW, in a periodic cell of 34 atoms with no vacuum, and one fault in its 47 Å. The stacking defines the structure, so none was searched for. The atoms and the cell relaxed along the normal, keeping the threefold symmetry. The plane waves faded out smoothly about a cutoff of 390 eV, with Gaussian smearing of 0.1 eV, and energies are taken to zero width. It was relaxed on 15×15×1 k-points, and its energy is on 30×30×2. The DFT code's search for lower electronic states ran on each final structure, and included magnetic ones. HSE06, PBEsol and LDA repeated it as single points on r²SCAN's structures, at 300, 300 and 300 eV. The structures were scaled by 0.997 for PBEsol and 0.989 for LDA, which brings the pure host to that functional's own volume. HSE06 took the coarser mesh, and its energies add r²SCAN's change from that to the finer one. There is no spin–orbit coupling, and no vibration or temperature. Neighbours are listed out to 2.53 Å, or to 1.22 times the nearest one's distance if that is more.", "known_errors": "Against measured intrinsic, I2 and single Shockley faults in 20 semiconductors, the median error was 10% (6 mJ/m²) in r²SCAN, 11% in HSE06, 18% in PBEsol and 29% in LDA. r²SCAN missed by a factor of 1.7 to 4.6 in ZnO, where it was low, and in GaN, InN, BeO, ZnS and ZnSe, where it was high. Other stackings' energies weren't checked. Cells half as long again moved 14 faults' energies by 1.2 mJ/m² (0.5%) on average, and at most by 9 (2.5%). The effect of strain or of carriers hasn't been checked against measurements.", "fault_energy_mJ_per_m2": {"r2SCAN": 73.8, "HSE06": 67.0, "PBEsol": 46.0, "LDA": 48.0}, "agreement": "The methods agree on the sign. They span 27.8, or 47% of their mean size.", "at_the_fault_r2SCAN": {"energy_for_each_cell_of_the_plane_meV": 45.7, "area_of_that_cell_ang2": 9.91, "on_the_coarser_mesh_mJ_per_m2": 71.6, "expansion_along_the_normal_ang": 0.02, "layers_by_cubic_or_hexagonal_stacking": "cccccccchhccccccc", "nearest_inequivalent_atoms": [{"element": "B", "height_ang": -5.2, "stacking": "cubic", "neighbours_ang": "4 As at 2.071", "bader_charge_e": 0.2}, {"element": "As", "height_ang": -3.13, "stacking": "cubic", "neighbours_ang": "4 B at 2.071", "bader_charge_e": -0.22}, {"element": "B", "height_ang": -2.44, "stacking": "hexagonal", "neighbours_ang": "3 As at 2.072, 1 As at 2.089", "bader_charge_e": 0.19}, {"element": "As", "height_ang": -0.35, "stacking": "hexagonal", "neighbours_ang": "3 B at 2.074, 1 B at 2.089", "bader_charge_e": -0.22}, {"element": "B", "height_ang": 0.35, "stacking": "hexagonal", "neighbours_ang": "3 As at 2.074, 1 As at 2.087", "bader_charge_e": 0.18}, {"element": "As", "height_ang": 2.44, "stacking": "hexagonal", "neighbours_ang": "3 B at 2.073, 1 B at 2.087", "bader_charge_e": -0.22}, {"element": "B", "height_ang": 3.13, "stacking": "cubic", "neighbours_ang": "1 As at 2.068, 3 As at 2.073", "bader_charge_e": 0.2}, {"element": "As", "height_ang": 5.2, "stacking": "cubic", "neighbours_ang": "4 B at 2.070", "bader_charge_e": -0.22}]}, "perfect_crystal_r2SCAN": {"space_group": "F-43m (216)", "unstrained_cell_to_which_the_indices_refer": {"a_ang": 4.785, "b_ang": 4.785, "c_ang": 4.785, "alpha": 90.0, "beta": 90.0, "gamma": 90.0}, "bulk_modulus_at_fixed_shape_and_sites_GPa": 141, "unstrained_gap_eV": 1.38, "atoms": [{"element": "As", "neighbours_ang": "4 B at 2.072", "bader_charge_e": -0.22}, {"element": "B", "neighbours_ang": "4 As at 2.072", "bader_charge_e": 0.2}]}, "structure_r2SCAN": {"space_group": "P3m1 (156)", "cell_ang": [[3.383, 0.0, 0.0], [1.692, 2.93, 0.0], [0.0, 0.0, 46.98]], "atoms_ang": ["B 0.000 0.000 -0.010", "As 0.000 0.000 2.062", "B 3.383 1.953 2.753", "As 3.383 1.953 4.825", "B 1.692 0.977 5.515", "As 1.692 0.977 7.587", "B 0.000 0.000 8.277", "As 0.000 0.000 10.349", "B 3.383 1.953 11.039", "As 3.383 1.953 13.110", "B 1.692 0.977 13.800", "As 1.692 0.977 15.871", "B 0.000 0.000 16.561", "As 0.000 0.000 18.632", "B 3.383 1.953 19.320", "As 3.383 1.953 21.389", "B 1.692 0.977 22.080", "As 1.692 0.977 24.169", "B 3.383 1.953 24.865", "As 3.383 1.953 26.952", "B 1.692 0.977 27.646", "As 1.692 0.977 29.714", "B 0.000 0.000 30.402", "As 0.000 0.000 32.473", "B 3.383 1.953 33.162", "As 3.383 1.953 35.233", "B 1.692 0.977 35.923", "As 1.692 0.977 37.995", "B 0.000 0.000 38.685", "As 0.000 0.000 40.756", "B 3.383 1.953 41.447", "As 3.383 1.953 43.518", "B 1.692 0.977 44.209", "As 1.692 0.977 46.281"]}, "run_times": ["r²SCAN relaxation of the perfect crystal, in the DFT code (2 atoms): 7 s on 8 vCPUs (AMD EPYC).", "r²SCAN relaxation of a fault, with single points of it and of the perfect crystal, in the DFT code (34 atoms): 617 s on 16 vCPUs (Intel Xeon 6975P-C).", "HSE06 single points on r²SCAN's structures, in the DFT code (34 atoms): 952 s on 16 vCPUs (AMD EPYC 9755).", "PBEsol search for the perfect crystal's volume, in the DFT code (2 atoms): 7 s on 8 vCPUs (AMD EPYC).", "PBEsol single points on r²SCAN's structures, in the DFT code (34 atoms): 600 s on 16 vCPUs (Intel Xeon Platinum 8259CL).", "LDA search for the perfect crystal's volume, in the DFT code (2 atoms): 5 s on 8 vCPUs (Intel Xeon).", "LDA single points on r²SCAN's structures, in the DFT code (34 atoms): 312 s on 16 vCPUs (Intel Xeon 6975P-C)."]}